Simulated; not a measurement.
{"property": "core-level binding energies and their shifts (XPS)", "surface": "hydroxylated monoclinic HfO₂(-111), with 2.3 terminal OH and 2.3 bridging OH per nm²", "species": "What this step leaves on the surface.", "step": "First ligand exchange, on hydroxylated monoclinic HfO₂(-111), with 2.3 terminal OH and 2.3 bridging OH per nm²: Hf(OMe)₄ monomer binds at O–H and loses OMe as MeOH", "equation": "O–H* + Hf(OMe)₄ → O–Hf(OMe)₃* + MeOH", "notation": "A star marks what is bound to the surface. OMe is methoxo. Hf(OMe)₄ arrives as a monomer. Such compounds can form dimers or chains, and the energies leave out what it takes to part those.", "molecules": ["Hf(OMe)₄, tetramethoxohafnium", "MeOH, methanol"], "structure_from": "r²SCAN+rVV10 in our DFT code relaxed it, after a search with a learned potential. In that functional the step's energy is -3.05 eV, where a negative one is downhill. That doesn't show that the step occurs, and the product may have lower forms.", "series": ["Core levels after a step on several surfaces: Hf(OMe)₄ monomer binds at X–H and loses OMe as MeOH, changing the surface", "Core levels after a step on hydroxylated monoclinic HfO₂(-111), with 2.3 terminal OH and 2.3 bridging OH per nm²: M(OMe)₄ binds at O–H and loses OMe as MeOH, changing the central atom M", "Core levels after a step on hydroxylated monoclinic HfO₂(-111), with 2.3 terminal OH and 2.3 bridging OH per nm²: HfL₄ binds at O–H and loses L as HL, changing the ligand L", "Core levels after a step on hydroxylated monoclinic HfO₂(-111), with 2.3 terminal OH and 2.3 bridging OH per nm²: a precursor of Hf binds at O–H and loses OMe as MeOH, changing the rest of the precursor", "Core levels after a step on hydroxylated monoclinic HfO₂(-111), with 2.3 terminal OH and 2.3 bridging OH per nm²: Hf(OMe)₄ monomer loses one OMe after another, the first as it arrives from the gas, changing the number of ligands already lost"], "slab": "The slab was cut from the bulk crystal, with 3 trilayers, of which the lowest is held. Water was split on it, at places that were sought with the learned potential PET-MAD and ranked in r²SCAN+rVV10. Its back has the same ending, which is held too. Here its cell has 81 O, 37 Hf, 20 H and 3 C in all, on 1.31 nm², which makes 0.76 of the added species per nm². A terminal OH can lean over to bridge two Hf at almost no change of energy, so an adsorbate can move it. On the like face of ZrO₂ every OH is bridging.", "definition": "A binding energy is the energy that takes one electron out of that atom's core shell, with the other electrons relaxed and the nuclei held, as in the main line of an X-ray photoelectron spectrum (XPS). It counts from the clean face's vacuum level, with the substrate's own lines held where they are on the clean face, as spectra are aligned in practice. A measured spectrum counts from the sample's Fermi level, and so lies several eV lower, so it's the distances between the lines here, the substrate's included, that compare with one. A shift is this line less the other, so that a positive one is a higher binding energy. Its initial-state part is the change in the depth of the shell's Kohn–Sham level without a hole, and its final-state part is the rest, which is negative where the hole is better screened. Satellites, multiplets and vibrations are left out.", "method": "Plane-wave PAW DFT in VASP 6.6.1, in r²SCAN, HSE06 and PBEsol, all on that one structure, with a cutoff of 450 eV, real-space projectors, Gaussian smearing of 0.05 eV, the Γ point, and the Coulomb kernel cut off across the vacuum. The PAW files are O, Hf_sv_GW, H and C. Each energy is the difference of two self-consistent total energies, with and without the hole (ΔSCF). The hole is spherical and has no spin, and the rest of the core is frozen. The runs have no spin. The electron leaves the slab. Our own classical correction turns the thin slab, with a hole in every cell, into a thick solid with one hole. It treats the hole as a charge in a layered dielectric (after Komsa and Pasquarello, Phys. Rev. Lett. 110, 095505, 2013), whose permittivity is the slab's own answer to a field in r²SCAN. With a hole the bands' fillings are held, with few or no empty bands, so VASP's warnings of too few bands and of their order are expected. The energy is minimised until a step gains under 3 meV, or for at most 16 steps (twice, if those still gain over 30), in PBEsol from the ground state's orbitals, and then in each other functional from the last one's. That aims at the state which grows out of the ground state, though where the hole pulls an empty level down, electrons can drift into it. Charges are Bader's, from critic2, and count the hole's own. They're only a rough guide to a shift, since a hole makes its atom's basin swell, and the border between two atoms of one element moves easily. So a species' gain of Bader electrons overstates what the hole draws from the slab, most of all where its atom is bonded to the surface. A bond here is a distance within about 0.4 Å of the sum of two covalent radii.", "scale": "The calculation gives only differences, so each functional is made to match one measured line of each element, which no shift depends on: Hf 4f7/2 at 14.2 eV from the Fermi level in hafnium (as given by the X-Ray Data Booklet), with HSE06 made to match r²SCAN on HfCl4 gas instead; O 1s at 539.9 eV in H2O gas (as given by Ozaki et al., 2016); C 1s at 290.84 eV in CH4 gas (as given by Wang and Chong, 2025). ", "known_errors": "Our lab check was on OH, water and small molecules on oxides, half of them on TiO₂. r²SCAN missed 14 measured shifts between two lines of one element in one sample by 0.30 eV on average, or 11% of their mean size (HSE06 by 0.31 eV and PBEsol by 0.29 eV), and by 1.1 at most, and had the right sign in 14 of the 14 of 0.2 eV or more. It missed 4 distances between lines of unlike elements by 0.34 eV on average, or 0.16% (HSE06 by 0.26 eV and PBEsol by 0.53 eV), and by 0.5 at most. That met our own marks. It had no case like this one, with such a species on this sort of substrate, so these values' errors may be larger. A transition metal's own line in a compound is less sure: r²SCAN missed 6 measured shifts of Ti, Cr, Fe and Co between gases by 0.45 eV on average, or 18% (HSE06 by 0.30 eV). The scale of Hf is set in a metallic crystal, and carries over to other materials less well. On such scales r²SCAN's binding energies of gases were off from measurements by -0.1 to +0.1 eV for Sn, -1.2 to -0.3 eV for Ti, -1.1 to -0.3 eV for Cr, +0.3 to +0.4 eV for Fe and +0.2 to +0.9 eV for Co (at most 0.3%), and no other element was tested. A distance between such a line and another element's has that error too, and shifts between like compounds should be surer. On the molecules by which we chose the PAW files, r²SCAN's shifts differed on average from those of all-electron PySCF, whose whole core relaxes, by 0.04 eV for Hf (2%; 3 molecules; 0.25 eV in the final-state part alone), 0.03 eV for O (2%; 8 molecules; 0.05 eV in the final-state part alone) and 0.05 eV for C (1%; 10 molecules; 0.03 eV in the final-state part alone). In tests on a few insulators and semiconductors, a line moved by 0.03 eV on average and 0.16 at most with the holes twice as far apart, at the same coverage (21 holes, in PBEsol); by 0.03 eV on average and 0.10 at most with a thicker slab (9 holes, in PBEsol); by 0.01 eV on average and 0.08 at most with a finer k-mesh (15 holes, in PBEsol); by 0.03 eV on average and 0.13 at most with a cutoff of 600 eV and exact projectors (9 holes, in r²SCAN). Between our thin slabs of one compound, the distance of the substrate's own lines from each other varies by up to about 0.4 eV (0.7 in SrTiO₃). No shift of a surface species from a free molecule was checked against measurements, and such a one also has the error of the face's vacuum level. The lines are for this coverage, and include the field of the species in the other cells. In three PBEsol tests outside metals, a quarter of the coverage moved a line by 0.14 to 0.37 eV, or 14 to 27% of the species' change to the vacuum level. A line also depends on its structure: bonds 0.02 Å shorter moved one molecule's Hf 4f by 0.22 eV.", "substrate": {"about": "Its own lines are of a hole on one atom near the clean slab's middle, which is only 5 Å under its outermost atoms, moved by their initial-state shifts to the mean of that element's atoms there.", "binding_energy_eV": {"Hf 4f7/2": {"r²SCAN": 21.33, "HSE06": 21.31, "PBEsol": 20.97}, "O 1s": {"r²SCAN": 535.2, "HSE06": 535.2, "PBEsol": 535.35}}, "standard_deviation_of_those_atoms'_levels_in_r²SCAN_eV": {"Hf": 0.05, "O": 0.21}, "electronic_permittivity_in_the_slab's_middle_in_r²SCAN": 4.5, "change_of_the_vacuum_level_from_the_clean_face's_in_r²SCAN_eV": -0.73}, "lines": [{"line": "Hf 4f7/2", "atom": "Hf1", "which_is": "Hf in C3H9HfO3, bonded to 3 O, and to 2 O of the surface", "atoms_like_it_with_itself": 1, "bond_lengths_ang": {"O": [1.93, 2.05, 2.06], "surface O": [1.92, 2.13]}, "height_over_the_clean_face's_outermost_heavy_atom_ang": 0.8, "binding_energy_eV": {"r²SCAN": 21.32, "HSE06": 21.32, "PBEsol": 20.98}, "shifts": [{"from": "the substrate's own line", "eV": {"r²SCAN": -0.01, "HSE06": 0.02, "PBEsol": 0.01}, "initial-state_part_in_r²SCAN_eV": -0.37, "final-state_part_in_r²SCAN_eV": 0.36}, {"from": "free Hf(OMe)4's Hf bonded to 4 O", "eV": {"r²SCAN": -0.21, "HSE06": -0.23, "PBEsol": -0.22}, "initial-state_part_in_r²SCAN_eV": 0.99, "final-state_part_in_r²SCAN_eV": -1.2}], "in_r²SCAN": {"bader_charge_without_and_with_the_hole_e": [2.56, 2.69], "species'_gain_of_bader_electrons_with_the_hole": 0.42, "correction_for_the_hole's_images_already_included_eV": 2.72}}, {"line": "O 1s", "atom": "O2", "which_is": "O in C3H9HfO3, bonded to C and Hf, and to Hf of the surface", "atoms_like_it_with_itself": 2, "bond_lengths_ang": {"C": [1.43], "Hf": [2.05], "surface Hf": [2.24]}, "height_over_the_clean_face's_outermost_heavy_atom_ang": 0.4, "binding_energy_eV": {"r²SCAN": 536.93, "HSE06": 536.94, "PBEsol": 537.01}, "shifts": [{"from": "the substrate's own line", "eV": {"r²SCAN": 1.73, "HSE06": 1.74, "PBEsol": 1.67}, "initial-state_part_in_r²SCAN_eV": 0.92, "final-state_part_in_r²SCAN_eV": 0.81}, {"from": "free Hf(OMe)4's O bonded to C and Hf", "eV": {"r²SCAN": 0.04, "HSE06": 0.07, "PBEsol": 0.01}, "initial-state_part_in_r²SCAN_eV": 1.3, "final-state_part_in_r²SCAN_eV": -1.26}], "in_r²SCAN": {"bader_charge_without_and_with_the_hole_e": [-1.25, -0.73], "species'_gain_of_bader_electrons_with_the_hole": 0.22, "range_of_the_like_atoms'_initial-state_shifts_from_this_one_eV": [0.0, 0.21], "correction_for_the_hole's_images_already_included_eV": 2.66}}, {"line": "C 1s", "atom": "C3", "which_is": "C in C3H9HfO3, bonded to 3 H and O", "atoms_like_it_with_itself": 3, "bond_lengths_ang": {"H": [1.09, 1.09, 1.1], "O": [1.39]}, "height_over_the_clean_face's_outermost_heavy_atom_ang": 4.1, "binding_energy_eV": {"r²SCAN": 291.98, "HSE06": 292.02, "PBEsol": 291.91}, "shifts": [{"from": "free Hf(OMe)4's C bonded to 3 H and O", "eV": {"r²SCAN": 0.0, "HSE06": 0.01, "PBEsol": -0.02}, "initial-state_part_in_r²SCAN_eV": 0.82, "final-state_part_in_r²SCAN_eV": -0.82}], "in_r²SCAN": {"bader_charge_without_and_with_the_hole_e": [0.58, -0.52], "species'_gain_of_bader_electrons_with_the_hole": 0.19, "range_of_the_like_atoms'_initial-state_shifts_from_this_one_eV": [-0.27, 0.0], "correction_for_the_hole's_images_already_included_eV": 3.18}}, {"line": "O 1s", "atom": "O4", "which_is": "O in C3H9HfO3, bonded to C and Hf", "atoms_like_it_with_itself": 1, "bond_lengths_ang": {"C": [1.39], "Hf": [1.93]}, "height_over_the_clean_face's_outermost_heavy_atom_ang": 2.7, "binding_energy_eV": {"r²SCAN": 536.8, "HSE06": 536.76, "PBEsol": 536.9}, "shifts": [{"from": "the substrate's own line", "eV": {"r²SCAN": 1.59, "HSE06": 1.57, "PBEsol": 1.56}, "initial-state_part_in_r²SCAN_eV": 0.53, "final-state_part_in_r²SCAN_eV": 1.06}, {"from": "free Hf(OMe)4's O bonded to C and Hf", "eV": {"r²SCAN": -0.09, "HSE06": -0.11, "PBEsol": -0.1}, "initial-state_part_in_r²SCAN_eV": 0.91, "final-state_part_in_r²SCAN_eV": -1.0}], "in_r²SCAN": {"bader_charge_without_and_with_the_hole_e": [-1.25, -0.7], "species'_gain_of_bader_electrons_with_the_hole": 0.23, "correction_for_the_hole's_images_already_included_eV": 2.97}}, {"line": "Hf 4f7/2", "atom": "Hf5", "which_is": "surface Hf bonded to 6 O, and to O of the species", "atoms_like_it_with_itself": 2, "bond_lengths_ang": {"O": [2.02, 2.08, 2.14, 2.18, 2.21, 2.23], "species O": [2.19]}, "height_over_the_clean_face's_outermost_heavy_atom_ang": -1.6, "binding_energy_eV": {"r²SCAN": 21.49, "HSE06": 21.49, "PBEsol": 21.13}, "shifts": [{"from": "the substrate's own line", "eV": {"r²SCAN": 0.17, "HSE06": 0.18, "PBEsol": 0.15}, "initial-state_part_in_r²SCAN_eV": 0.04, "final-state_part_in_r²SCAN_eV": 0.13}], "in_r²SCAN": {"bader_charge_without_and_with_the_hole_e": [2.67, 2.83], "correction_for_the_hole's_images_already_included_eV": 2.41}}, {"line": "O 1s", "atom": "O6", "which_is": "surface O bonded to 3 Hf, and to Hf of the species", "atoms_like_it_with_itself": 1, "bond_lengths_ang": {"Hf": [2.21, 2.23, 2.27], "species Hf": [2.13]}, "height_over_the_clean_face's_outermost_heavy_atom_ang": -1.3, "binding_energy_eV": {"r²SCAN": 535.3, "HSE06": 535.33, "PBEsol": 535.44}, "shifts": [{"from": "the substrate's own line", "eV": {"r²SCAN": 0.1, "HSE06": 0.14, "PBEsol": 0.09}, "initial-state_part_in_r²SCAN_eV": -0.04, "final-state_part_in_r²SCAN_eV": 0.14}], "in_r²SCAN": {"bader_charge_without_and_with_the_hole_e": [-1.36, -0.82], "correction_for_the_hole's_images_already_included_eV": 2.48}}, {"line": "O 1s", "atom": "O7", "which_is": "surface O bonded to Hf, and to Hf of the species", "atoms_like_it_with_itself": 1, "bond_lengths_ang": {"Hf": [2.05], "species Hf": [1.92]}, "hydrogen_bonds": ["accepted from O, 1.98 Å from the H"], "height_over_the_clean_face's_outermost_heavy_atom_ang": 0.0, "binding_energy_eV": {"r²SCAN": 535.02, "HSE06": 535.02, "PBEsol": 535.16}, "shifts": [{"from": "the substrate's own line", "eV": {"r²SCAN": -0.18, "HSE06": -0.17, "PBEsol": -0.19}, "initial-state_part_in_r²SCAN_eV": -0.3, "final-state_part_in_r²SCAN_eV": 0.12}], "in_r²SCAN": {"bader_charge_without_and_with_the_hole_e": [-1.25, -0.74], "correction_for_the_hole's_images_already_included_eV": 2.59}}], "agreement_of_the_functionals": {"shifts_whose_sign_they_agree_on": 5, "shifts_whose_sign_they_disagree_on": 0, "other_shifts_within_0.1_eV_of_zero_in_one_or_more": 5, "their_mean_span": "0.04 eV, or 9% of the shifts' mean size"}, "clean_face's_top_atoms'_binding_energies_in_r²SCAN_eV": ["O bonded to H and Hf, 0.0 Å deep: 535.96", "Hf bonded to 7 O, 1.9 Å deep: 21.28", "Hf bonded to 7 O, 2.2 Å deep: 21.59", "O bonded to H and 2 Hf, 0.6 Å deep: 536.22", "O bonded to 3 Hf, 1.3 Å deep: 534.75", "O bonded to 3 Hf, 1.2 Å deep: 535.15", "Hf bonded to 6 O, 1.9 Å deep: 21.52", "O bonded to 4 Hf, 2.8 Å deep: 535.51", "O bonded to 3 Hf, 2.0 Å deep: 534.75", "O bonded to 3 Hf, 1.7 Å deep: 535.11", "O bonded to 3 Hf, 3.2 Å deep: 535.19"], "structure": {"about": "In Å, with z along the outward normal. The atoms with lines are numbered, and the rest of the species and the slab's nearest atoms follow.", "cell_ang": [[11.87, 0.0, 0.0], [-4.945, 11.033, 0.0], [0.0, 0.0, 26.0]], "atoms": ["Hf1 0.00 0.00 0.00", "O2 0.86 -1.83 -0.35", "C3 -0.16 -0.08 3.32", "O4 -0.09 -0.04 1.93", "Hf5 1.38 2.07 -2.36", "O6 0.47 0.06 -2.08", "O7 -1.78 0.00 -0.72", "C 1.02 2.92 0.69", "O 0.75 1.90 -0.27", "H 0.32 3.74 0.55", "H 0.91 2.50 1.70", "H 2.05 3.28 0.56", "H 0.37 0.78 3.76", "H 0.31 -0.99 3.70", "H -1.19 -0.06 3.66", "C 0.94 -2.90 0.60", "H 1.00 -2.50 1.61", "H 0.05 -3.53 0.52", "H 1.84 -3.48 0.39", "H -2.70 -1.73 -0.98", "O 2.63 3.61 -2.72", "Hf -1.68 0.45 -2.72", "O 2.35 1.05 -3.88", "O -0.41 2.04 -3.53", "O 3.15 1.21 -1.42", "Hf 0.88 -2.04 -2.57", "O 0.29 3.96 -1.98", "O 3.75 -3.88 -0.77", "O -0.40 -3.64 -1.96", "H 3.66 1.93 -0.98", "O -1.19 -1.52 -3.35", "H 2.93 -5.41 -1.02", "O 4.36 3.56 -0.74", "O -3.64 -0.10 -2.75", "H 4.58 -3.93 -0.30", "O 2.89 -1.42 -2.53", "O -3.21 -2.46 -1.39", "O -2.74 2.29 -2.52", "O 1.98 -3.81 -2.69", "H 5.18 3.53 -0.24", "O 2.40 -6.16 -1.40", "Hf 4.09 0.18 -3.00", "Hf 1.53 5.45 -2.72"]}, "run_times": ["the ground state of a slab in VASP, in PBEsol and then r²SCAN and then HSE06, with its answer to a field (141 atoms): 4,207 s on 16 vCPUs (Intel Xeon).", "a core hole of a slab in VASP, in PBEsol and then r²SCAN and then HSE06, 7 runs (141 atoms): 2,184 to 2,608 s each on 16 vCPUs (AMD EPYC, Intel Xeon)."]}